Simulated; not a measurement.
{"formula": "BaP3", "space_group": "C2/m", "property": "phonon spectrum", "method": {"name": "harmonic phonons by finite displacements in r²SCAN+rVV10", "program": "The DFT code for the forces and phonopy 4.13 for the interpolation, with our own scripts for the force constants and sums", "known_error": "In our tests of r²SCAN on insulators without moments, the highest optical frequency at Γ, without any longitudinal shift, was typically 1.3% from the measured one (91 crystals) and the entropy at 298 K 1.2% (62), with nine in ten within about 6 and 4%, but one soft polar mode was 30% too low."}, "notes": ["The force constants are from frozen waves at 9 distinct wavevectors, on a superlattice that is at least 13 Å across.", "The LO–TO splitting is from Born charges and ε∞ found by perturbation theory with r²SCAN.", "The sums over the modes are given whether or not the crystal survives to each temperature, and leave out anharmonicity and thermal expansion.", "An instability between the calculated wavevectors could be missed, as could a weak one to a uniform strain.", "The Debye temperature is that of a Debye spectrum with the same mean frequency, and can lie far from the usual one, which rests on the sound waves.", "The dispersion's lines are in the reciprocal axes of the conventional cell, and run from Γ up to the wave that doubles the primitive cell. A point with * is interpolated, which is least sure for the lowest branches, and can make a real mode imaginary. At ζ = 0 the longitudinal modes have their shift for that direction.", "Wavevectors q are in the reciprocal axes of the conventional cell."], "caution": "The crystal's structure or ground state is in some doubt; see the notes after the results.", "structure": {"cell": {"a": 11.673, "b": 7.664, "c": 4.764, "beta": 112.63}, "sites": [["Ba", "4i", 0.1729, 0, 0.3139], ["P", "4i", 0.4079, 0, 0.0194], ["P", "8j", 0.0839, 0.2669, 0.7095]], "relaxed_in": "r²SCAN+rVV10", "starting_structure": "a calculated one from the Materials Project"}, "values": {"has_imaginary_modes": false, "highest_frequency_cm-1": 458, "optical_frequencies_at_gamma_cm-1": [68, 80, 91, 105, 119, 122, 130, 175, 190, 190, 208, 243, 255, 309, 364, 403, 415, 422, 426, 440, 450], "frequencies_at_zone_boundary_cm-1": {"q = (1, 0, 1/2)": [37, 70, 80, 80, 86, 94, 104, 111, 131, 145, 160, 196, 199, 203, 243, 245, 336, 383, 384, 398, 426, 440, 445, 453], "q = (1/2, 1/2, 0)": [49, 56, 71, 76, 77, 101, 108, 116, 126, 129, 182, 188, 201, 204, 245, 256, 308, 362, 404, 411, 422, 436, 440, 451], "q = (0, 0, 1/2)": [60, 68, 75, 78, 81, 88, 100, 120, 127, 128, 161, 191, 199, 203, 241, 246, 337, 382, 385, 395, 428, 438, 443, 454], "q = (1, 0, 0)": [60, 62, 74, 75, 76, 110, 113, 114, 118, 128, 177, 192, 203, 208, 241, 260, 312, 363, 402, 416, 425, 429, 440, 448], "q = (1/2, 1/2, 1/2)": [64, 67, 75, 77, 81, 92, 112, 113, 135, 141, 164, 190, 192, 206, 238, 250, 331, 377, 382, 396, 437, 438, 440, 458]}, "dispersion_cm-1": {"(ζ, 0, 0)": {"ζ = 0": [0, 0, 0, 68, 80, 91, 105, 122, 125, 154, 175, 190, 193, 208, 243, 255, 309, 364, 403, 415, 422, 426, 440, 450], "ζ = 1/4*": [19, 20, 33, 73, 80, 89, 103, 123, 124, 152, 175, 192, 192, 208, 243, 255, 310, 364, 403, 416, 422, 427, 440, 450], "ζ = 1/2*": [37, 39, 63, 79, 80, 85, 101, 122, 123, 146, 176, 192, 197, 208, 242, 257, 311, 364, 403, 416, 424, 427, 440, 449], "ζ = 3/4*": [52, 55, 73, 78, 80, 96, 107, 117, 121, 137, 176, 192, 201, 208, 241, 259, 311, 363, 403, 416, 425, 429, 440, 448], "ζ = 1": [60, 62, 74, 75, 76, 110, 113, 114, 118, 128, 177, 192, 203, 208, 241, 260, 312, 363, 402, 416, 425, 429, 440, 448]}, "(0, ζ, 0)": {"ζ = 0": [0, 0, 0, 68, 80, 91, 105, 119, 130, 152, 175, 190, 192, 208, 243, 255, 309, 364, 405, 415, 422, 433, 440, 450], "ζ = 1/4*": [28, 30, 49, 70, 77, 91, 107, 117, 128, 146, 177, 190, 196, 207, 244, 255, 308, 363, 405, 413, 422, 435, 440, 451], "ζ = 1/2*": [50, 56, 71, 74, 83, 97, 104, 115, 126, 130, 181, 190, 201, 205, 244, 256, 308, 362, 404, 410, 422, 436, 440, 451], "ζ = 3/4*": [58, 67, 72, 75, 84, 107, 108, 115, 119, 126, 179, 191, 203, 207, 243, 258, 310, 362, 403, 413, 424, 432, 440, 449], "ζ = 1": [60, 62, 74, 75, 76, 110, 113, 114, 118, 128, 177, 192, 203, 208, 241, 260, 312, 363, 402, 416, 425, 429, 440, 448]}, "(0, 0, ζ)": {"ζ = 0": [0, 0, 0, 68, 80, 91, 105, 122, 125, 144, 175, 190, 196, 208, 243, 255, 310, 364, 403, 416, 422, 426, 440, 450], "ζ = 1/8*": [24, 27, 43, 73, 80, 90, 102, 118, 123, 141, 175, 193, 193, 210, 243, 251, 315, 365, 402, 411, 426, 427, 441, 451], "ζ = 1/4": [47, 51, 76, 80, 80, 90, 94, 115, 116, 135, 172, 187, 197, 211, 243, 245, 325, 367, 399, 404, 427, 433, 442, 452], "ζ = 3/8*": [64, 66, 68, 78, 83, 94, 97, 114, 122, 130, 165, 187, 201, 205, 242, 245, 334, 373, 395, 396, 427, 437, 443, 453], "ζ = 1/2": [60, 68, 75, 78, 81, 88, 100, 120, 127, 128, 161, 191, 199, 203, 241, 246, 337, 382, 385, 395, 428, 438, 443, 454]}}, "density_of_states": {"bin_width_cm-1": 25, "percent_of_modes": [0, 2, 10, 13, 10, 7, 2, 9, 6, 7, 2, 0, 2, 2, 4, 5, 5, 12, 4]}, "mean_frequency_cm-1": 226, "mean_frequency_by_element_cm-1": {"Ba": 84, "P": 273}, "debye_temperature_of_the_mean_frequency_K": 434, "widest_gap_cm-1": 48, "branch_groups": [{"branches": 14, "range_cm-1": [0, 214], "kinetic_energy_percent": {"P": 57, "Ba": 43}}, {"branches": 2, "range_cm-1": [238, 260], "kinetic_energy_percent": {"P": 99}}, {"branches": 1, "range_cm-1": [308, 337], "kinetic_energy_percent": {"P": 100}}, {"branches": 7, "range_cm-1": [362, 458], "kinetic_energy_percent": {"P": 100}}], "zero_point_energy_meV_per_atom": 42.0, "vibrational_free_energy_meV_per_atom": {"50 K": 41, "100 K": 38, "200 K": 21, "298 K": -6, "600 K": -127, "1000 K": -347}, "vibrational_entropy_J_per_K_mol_atoms": {"50 K": 3.7, "100 K": 10.4, "200 K": 21.7, "298 K": 30.0, "600 K": 46.3, "1000 K": 58.8}, "isochoric_heat_capacity_J_per_K_mol_atoms": {"50 K": 6.7, "100 K": 12.9, "200 K": 19.4, "298 K": 22.0, "600 K": 24.1, "1000 K": 24.6}, "isochoric_specific_heat_at_298_K_J_per_g_K": 0.383, "mean_on_site_force_constant_N_per_m": {"Ba": 65, "P": 167}, "rms_displacement_along_one_axis_at_298_K_Å": {"Ba": 0.104, "P": 0.101}, "rms_displacement_along_one_axis_at_0_K_Å": {"Ba": 0.041, "P": 0.053}, "rms_displacement_by_axis_at_298_K_Å": {"Ba": {"a": 0.102, "b": 0.109, "c": 0.102}, "P": {"a": 0.103, "b": 0.096, "c": 0.101}}}, "ground_state": {"method": "r²SCAN+rVV10", "program": "dft", "energy_above_hull_meV_per_atom": 0, "magnetic_order": "none"}, "notes_on_the_results": {"notes": ["The optical frequencies at Γ are without the shift of the longitudinal modes, which takes none above the highest.", "The zone's boundary is listed only where a wave doubles the cell. The softest mode there has 62% of its kinetic energy on Ba and 38% on P.", "The remaining notes are on the crystal's structure and ground state.", "At its size, the gap in r²SCAN+rVV10 is typically 20 to 40% too narrow, by our tests, and can be under half the real one."]}, "run_times": {"this_property": ["r²SCAN+rVV10 single point, 86 runs: from 6 s (8 atoms, 288 k-points) to 47 s (32 atoms, 72 k-points) on 16 vCPUs (AMD EPYC), summing to 33 min.", "r²SCAN DFPT permittivity and Born charges with their ground state (8 atoms, 120 k-points, further k-points of its own for the field's response): 22 s on 16 vCPUs (AMD EPYC).", "phonopy, phonon spectrum and thermal properties from given force constants (8 atoms): 2 s on 4 vCPUs (AMD EPYC).", "phonopy, phonon density of states from given force constants (8 atoms): 2 s on 4 vCPUs (AMD EPYC).", "phonopy, phonon dispersion from given force constants (8 atoms): 1 s on 4 vCPUs (AMD EPYC).", "Together these used 8.9 vCPU-hours."]}}